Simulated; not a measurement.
{"formula": "CoPd2Au", "space_group": "R-3m", "property": "magnetic ground state among collinear orders", "method": {"name": "r²SCAN", "program": "dft", "known_error": "On metals of V to Ni other than oxides and halides in our tests, it told rightly whether a magnet has a net moment or is an antiferromagnet in 82 of 96, made strong magnets' net moments 14% too large on average, and gave moments to 13 of 22 that have no magnetic order. Its competing phases and elements may have used any of our builds. Put on one zero, their energies agreed within 0.13 meV per atom in nine of ten, but about one magnetic run in fifty ended in another state."}, "notes": ["The moments are spins alone, and a site's is that within a sphere whose radius is about 0.4 of its atom's shortest bond.", "The values with spin–orbit coupling rest on a further run, with no atom moved and the spins started along c. All the others leave it out.", "Moments that are too large can reverse the polarisation's sign, as they do in iron.", "r²SCAN puts the magnetic metals Cr, Fe and Co too low in energy beside many of their compounds, so one that has been made can seem unstable, most of all where that element is among its competing phases.", "In our tests r²SCAN made most magnetic metals' net moments too large, a few by over half. A weak moment can be several times too large, and even a large one may not be real."], "caution": "Some of these results are doubtful; see the notes after them.", "structure": {"cell": {"a": 2.761, "c": 26.908}, "sites": [["Co", "3a", 0, 0, 0], ["Pd", "6c", 0, 0, 0.2571], ["Au", "3b", 0, 0, 0.5]], "relaxed_in": "r²SCAN", "starting_structure": "a calculated one from the Alexandria database"}, "values": {"magnetic_order": "ferromagnetic", "kind_of_order_is_decided_in_this_method": false, "net_moment_μB_per_formula_unit": 2.62, "magnetisation_T": 0.51, "site_moments_μB": {"Co": 2.27, "Pd": 0.24}, "spin_polarisation_at_fermi_level_percent": -67, "with_spin_orbit": {"sizes_of_spin_moments_μB": {"Co": 2.26, "Pd": 0.24}, "net_spin_moment_μB_per_formula_unit": 2.61}, "without_it_on_the_same_k_points": {"sizes_of_spin_moments_μB": {"Co": 2.27, "Pd": 0.24}, "net_spin_moment_μB_per_formula_unit": 2.62}, "list_of_orders": [{"order": "parallel spins", "energy_meV_per_magnetic_atom": 0}, {"order": "spins opposed in none of the Co–Co pairs at 2.76 Å and all at 9.12 Å", "energy_meV_per_magnetic_atom": 3.7}, {"order": "spins opposed in 1/3 of the Co–Co pairs at 2.76 Å and 5/6 at 9.12 Å", "energy_meV_per_magnetic_atom": 29}, {"order": "spins opposed in 1/3 of the Co–Co pairs at 2.76 Å and 1/6 at 9.12 Å", "energy_meV_per_magnetic_atom": 30}]}, "ground_state": {"method": "r²SCAN", "program": "dft", "energy_above_hull_meV_per_atom": 78}, "notes_on_the_results": {"notes": ["By their coarse meshes of k-points, the list's energies can be several meV off.", "The polarisation is averaged over about 0.1 eV, and is negative since it favours the minority spin.", "Another structure of this formula, one built by analogy with a form of MnPd₂Au, in space group Fm-3m, lies 6 meV per atom below the crystal.", "The magnetic order is undecided, since the lowest states are too close to rank with confidence. One of them has opposed spins and no net moment, and the values are for another.", "This is the lowest state found from eight collinear starts. The list's distances and energies, per Co, are from rougher runs with fewer k-points, on the structure relaxed from parallel spins. With the two compared states relaxed and with the full k-points, the best other state (spins opposed in 1/3 of the pairs at 2.76 Å and 1/6 at 9.12 Å) lies 0.9 meV per Co higher. The list leaves out further states, from +70 up."]}}